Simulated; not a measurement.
{"formula": "La4P3", "space_group": "R-3m", "property": "a calculation that gave no result", "of": {"calculation": "the spins' linear response", "settings": {"transition": "Curie", "functional": "r2SCAN"}}, "method": {"name": "the spins' linear response, for the crystal as relaxed in r²SCAN+rVV10", "program": "dft"}, "notes": ["The remaining notes are on the crystal's structure and ground state.", "r²SCAN+rVV10 can give a metal moments that are too large, or that the real one lacks, and can choose the wrong order."], "structure": {"cell": {"a": 4.235, "c": 41.511}, "sites": [["La", "6c", 0, 0, 0.1233], ["La", "6c", 0, 0, 0.3744], ["P", "3a", 0, 0, 0], ["P", "6c", 0, 0, 0.2479]], "relaxed_in": "r²SCAN+rVV10", "starting_structure": "a calculated one from the Alexandria database"}, "ground_state": {"method": "r²SCAN+rVV10", "program": "dft", "energy_above_hull_meV_per_atom": 37, "magnetic_order": "ferromagnetic"}, "notes_on_the_results": {"notes": ["The calculation in r²SCAN gave no ordering temperature. The response couldn't be completed, as happens where a moment dies on the finer mesh or the state is unstable, so there are no values.", "The remaining notes are on the crystal's structure and ground state.", "Another structure of this formula, one built by analogy in space group I-43d, lies 21 meV per atom below the crystal."]}, "run_times": {"this_calculation": ["r²SCAN single point (7 atoms, 100 k-points, spin-polarised, light settings): 19 s on 4 vCPUs (Intel Xeon).", "r²SCAN single point with exchange couplings, stopped by an error (7 atoms, 432 k-points, spin-polarised): 2.8 min on 16 vCPUs (Intel Xeon).", "Together these used 47 vCPU-minutes."]}}